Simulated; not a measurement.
{"formula": "CsKGeTeS2", "space_group": "C2/m", "property": "Bader charges", "method": {"name": "r²SCAN+rVV10, with Bader's analysis of the density", "program": "our DFT code", "known_error": "In our tests on over 100 crystals, our DFT code's and VASP's mean charges of an element differed by 0.01 e in the median, and by about 0.3 e at most, in perchlorates, where our DFT code's match a calculation with all the electrons."}, "notes": ["Sites are numbered by element in the order of the structure's list, and are given only where an element's atoms differ by 0.05 e or more.", "A Bader charge is not an oxidation state: in a salt it's usually smaller, and in an alloy it also counts how the atoms share the space.", "Our own script averages the atoms' charges, and gives any maximum of the density on a bond between two like atoms of a non-metal or metalloid to those atoms.", "The values leave out spin–orbit coupling.", "The remaining notes are on the crystal's structure and ground state.", "The gap in r²SCAN+rVV10 is typically 20 to 30% too narrow, by our tests."], "values": {"mean_charges_e": {"Cs": 0.8, "K": 0.82, "Ge": 1.14, "Te": -0.75, "S": -1.0}, "charges_of_unlike_sites_e": {"S1": -0.94, "S2": -1.07}, "mean_basin_volumes_Å3": {"Cs": 38.8, "K": 23.4, "Ge": 15.4, "Te": 52.6, "S": 36.2}}, "structure": {"cell": {"a": 13.898, "b": 7.081, "c": 10.342, "beta": 127.25}, "sites": [["Cs", "4i", 0.2282, 0, 0.8546], ["K", "4i", 0.4258, 0, 0.6261], ["Ge", "4i", 0.1203, 0, 0.1821], ["Te", "4i", 0.1104, 0, 0.4174], ["S", "4g", 0, 0.2365, 0], ["S", "4i", 0.2986, 0, 0.2412]], "relaxed_in": "r²SCAN+rVV10", "starting_structure": "a calculated one from the Open Quantum Materials Database"}, "ground_state": {"method": "r²SCAN+rVV10", "program": "our DFT code", "energy_above_hull_meV_per_atom": 13, "magnetic_order": "none"}, "run_times": {"this_property": ["Our DFT code, r²SCAN+rVV10 single point with Bader charges (12 atoms, 108 k-points): 18 s on 16 vCPUs (Intel Xeon)."]}}